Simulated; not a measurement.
{"formula": "Sc3RhGa2AlGe2", "space_group": "Amm2", "property": "electric field gradients and quadrupole couplings", "method": {"name": "r²SCAN", "program": "dft", "known_error": "In our tests on 74 crystals, 83 quadrupole couplings of various elements lay typically 10% from the measured ones, and within 25% four times in five, though small ones can be far off."}, "notes": ["The gradients are for atoms at rest. Vzz is the tensor's principal value of largest size. A coupling is the size of eQVzz/h, for the isotope's tabulated quadrupole moment Q (Stone, IAEA, INDC(NDS)-0833, 2021). A site's number counts its element's sites in the structure's order."], "structure": {"cell": {"a": 4.055, "b": 11.561, "c": 6.616}, "sites": [["Sc", "2a", 0, 0, 0], ["Sc", "4d", 0, 0.2076, 0.3804], ["Rh", "2a", 0, 0, 0.5831], ["Ga", "4e", 0.5, 0.1211, 0.7045], ["Al", "2b", 0.5, 0, 0.3532], ["Ge", "4e", 0.5, 0.1649, 0.0879]], "relaxed_in": "r²SCAN", "starting_structure": "a calculated one from the Open Quantum Materials Database"}, "values": {"sites": {"Sc1": {"Vzz_1e21_V_per_m2": 1.22, "asymmetry": 0.71, "isotope": "45Sc", "quadrupole_coupling_size_MHz": 6.5, "highest_NQR_line_MHz": 1.32}, "Sc2": {"Vzz_1e21_V_per_m2": 1.35, "asymmetry": 0.62, "isotope": "45Sc", "quadrupole_coupling_size_MHz": 7.17, "highest_NQR_line_MHz": 1.48}, "Rh": {"Vzz_1e21_V_per_m2": -3.39, "asymmetry": 0.68}, "Ga": {"Vzz_1e21_V_per_m2": -8.26, "asymmetry": 0.45, "isotope": "69Ga", "quadrupole_coupling_size_MHz": 34.2, "highest_NQR_line_MHz": 17.6}, "Al": {"Vzz_1e21_V_per_m2": -3.04, "asymmetry": 0.36, "Vzz_axis": "along a", "isotope": "27Al", "quadrupole_coupling_size_MHz": 10.8, "highest_NQR_line_MHz": 3.16}, "Ge": {"Vzz_1e21_V_per_m2": -7.49, "asymmetry": 0.45, "isotope": "73Ge", "quadrupole_coupling_size_MHz": 35.5, "highest_NQR_line_MHz": 5.82}}}, "ground_state": {"method": "r²SCAN", "program": "dft", "energy_above_hull_meV_per_atom": 0, "magnetic_order": "none"}, "notes_on_the_results": {"notes": ["By Löwdin's projections, Al's p orbital along the axis of Vzz holds 0.96 electrons, and the two across it 0.68 each on average. These counts move charge from anions to cations, so they compare only between sites with like neighbours, and to about 0.03 electron. In our tests such counts followed large changes of a gradient, but not always those of about 10%.", "At Sc1, Sc2, Rh, Ga and Ge, a coarser mesh of k-points may change the gradient by up to a quarter, or by 0.04 × 10²¹ V/m² where it is small."]}, "run_times": {"this_property": ["r²SCAN single point with electric field gradients, 2 runs (9 atoms): 22 s (1,300 k-points) and 38 s (2,560 k-points) on 16 vCPUs (AMD EPYC).", "r²SCAN single point (9 atoms, 648 k-points): 55 s on 4 vCPUs (AMD EPYC).", "Together these used 20 vCPU-minutes."]}}